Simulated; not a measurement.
{"material": "amorphous Nb₀.₉Ga₀.₁O₂.₄ on 4H-SiC", "family": "amorphous insulators on GaN and silicon carbide", "design": {"channel": "4H-SiC", "host": "Nb", "guest": "Ga", "share": 0.1, "nitrogen": 0}, "what": "one periodic stack of amorphous Nb₀.₉Ga₀.₁O₂.₄ and 4H-SiC(0001), with two interfaces", "formula": "Ga3Nb25C120H24O79Si120", "method": "Quenched from the melt with the learned potential PET-MAD, and partly relaxed in r²SCAN with the channel's inner planes held. The barriers use this stack's line-up, HSE06 edges for the channel, and dielectric-dependent PBE0 edges for the vibrating glass. The channel is two mirrored halves, whose backs are capped with hydrogen and face each other across a gap.", "check_against_measurements": {"summary": "Barriers for holes were compared with 18 photoemission values from three groups, mostly of simple oxides on GaN. A change of insulator within one group's values was 0.63 eV off, against 1.03 eV for predicting no change, but among the metal oxides alone it was hardly better than predicting no change. Barriers for electrons failed the same check (1.6 eV off, no better than no change), and oxynitrides, the interface's own dipole and the other properties are unchecked.", "properties": {"barrier for holes": {"bar": "missed, with an error in a change of 0.63 eV, where 0.5 was allowed and predicting no change gives 1.03", "least_change_taken_as_resolved": "0.65 eV"}}, "failed": {"barrier for electrons": "an error in a change of 1.63 eV, against a bar of 0.50 and 1.60 for predicting no change"}}, "caveats": ["The hybrid's gaps of these glasses can miss those of real films by about 2 eV either way. Silica's is 9.9 eV against a measured 8.9 (Afanas'ev and Stesmans, 2000), and MgO's barriers on GaN are 2.3 eV for holes and 0.1 for electrons, against a measured 1.2 and 2.8 (Supardan and colleagues, 2019)."], "caution": "Some of these results are doubtful; see the notes after them.", "quench_ps": 14.1, "barriers_ev": {"electrons": -0.328, "holes": 2.599}, "r2scan_gap_at_one_k_point_ev": 1.923, "largest_force_left_ev_angstrom": 0.138, "structure_from_learned_potential": {"lattice_angstrom": [[9.228, 5.328, 0.0], [-9.228, 5.328, 0.0], [0.0, 0.0, 49.09]], "sites_fractional": [["Si", 0.0034, 0.5035, 0.5601], ["Si", 0.1663, 0.8402, 0.5599], ["Si", 0.9985, 0.0059, 0.556], ["Si", 0.1672, 0.3372, 0.5587], ["Si", 0.3325, 0.6696, 0.5584], ["Si", 0.3307, 0.1708, 0.5585], ["Si", 0.4969, 0.5016, 0.5572], ["Si", 0.6669, 0.8365, 0.5578], ["Si", 0.5027, 0.0039, 0.5601], ["Si", 0.6646, 0.336, 0.5577], ["Si", 0.8271, 0.6693, 0.5594], ["Si", 0.8345, 0.171, 0.5576], ["C", 0.1662, 0.6722, 0.5464], ["C", 0.3353, 0.0039, 0.5469], ["C", 0.1664, 0.1714, 0.5446], ["C", 0.3318, 0.5032, 0.545], ["C", 0.4994, 0.8369, 0.5462], ["C", 0.4982, 0.3349, 0.5448], ["C", 0.6641, 0.6688, 0.5449], ["C", 0.8317, 0.004, 0.5445], ["C", 0.6665, 0.1694, 0.5458], ["C", 0.8349, 0.5042, 0.5469], ["C", 0.9973, 0.8351, 0.5461], ["C", 0.0006, 0.3369, 0.5458], ["Si", 0.1663, 0.6678, 0.5076], ["Si", 0.3339, 0.0005, 0.5077], ["Si", 0.1669, 0.1679, 0.5067], ["Si", 0.3329, 0.5005, 0.5069], ["Si", 0.4995, 0.8339, 0.5074], ["Si", 0.4994, 0.3332, 0.5068], ["Si", 0.6663, 0.667, 0.5069], ["Si", 0.833, 0.0008, 0.5065], ["Si", 0.6662, 0.1668, 0.5072], ["Si", 0.8341, 0.5011, 0.5077], ["Si", 0.9994, 0.8329, 0.5073], ["Si", 0.0002, 0.3341, 0.5073], ["C", 0.1667, 0.5, 0.4942], ["C", 0.3333, 0.8333, 0.4942], ["C", 0.1667, 1.0, 0.4942], ["C", 0.3333, 0.3333, 0.4942], ["C", 0.5, 0.6667, 0.4942], ["C", 0.5, 0.1667, 0.4942], ["C", 0.6667, 0.5, 0.4942], ["C", 0.8333, 0.8333, 0.4942], ["C", 0.6667, 1.0, 0.4942], ["C", 0.8333, 0.3333, 0.4942], ["C", 0.0, 0.6667, 0.4942], ["C", 0.0, 0.1667, 0.4942], ["Si", 0.1667, 0.5, 0.4557], ["Si", 0.3333, 0.8333, 0.4557], ["Si", 0.1667, 1.0, 0.4557], ["Si", 0.3333, 0.3333, 0.4557], ["Si", 0.5, 0.6667, 0.4557], ["Si", 0.5, 0.1667, 0.4557], ["Si", 0.6667, 0.5, 0.4557], ["Si", 0.8333, 0.8333, 0.4557], ["Si", 0.6667, 1.0, 0.4557], ["Si", 0.8333, 0.3333, 0.4557], ["Si", 0.0, 0.6667, 0.4557], ["Si", 0.0, 0.1667, 0.4557], ["C", 0.1667, 0.6667, 0.4428], ["C", 0.3333, 0.0, 0.4428], ["C", 0.1667, 0.1667, 0.4428], ["C", 0.3333, 0.5, 0.4428], ["C", 0.5, 0.8333, 0.4428], ["C", 0.5, 0.3333, 0.4428], ["C", 0.6667, 0.6667, 0.4428], ["C", 0.8333, 0.0, 0.4428], ["C", 0.6667, 0.1667, 0.4428], ["C", 0.8333, 0.5, 0.4428], ["C", 0.0, 0.8333, 0.4428], ["C", 0.0, 0.3333, 0.4428], ["Si", 0.1667, 0.6667, 0.4044], ["Si", 0.3333, 0.0, 0.4044], ["Si", 0.1667, 0.1667, 0.4044], ["Si", 0.3333, 0.5, 0.4044], ["Si", 0.5, 0.8333, 0.4044], ["Si", 0.5, 0.3333, 0.4044], ["Si", 0.6667, 0.6667, 0.4044], ["Si", 0.8333, 0.0, 0.4044], ["Si", 0.6667, 0.1667, 0.4044], ["Si", 0.8333, 0.5, 0.4044], ["Si", 0.0, 0.8333, 0.4044], ["Si", 0.0, 0.3333, 0.4044], ["C", 1.0, 0.5, 0.3917], ["C", 0.1667, 0.8333, 0.3917], ["C", 0.0, 0.0, 0.3917], ["C", 0.1667, 0.3333, 0.3917], ["C", 0.3333, 0.6667, 0.3917], ["C", 0.3333, 0.1667, 0.3917], ["C", 0.5, 0.5, 0.3917], ["C", 0.6667, 0.8333, 0.3917], ["C", 0.5, 1.0, 0.3917], ["C", 0.6667, 0.3333, 0.3917], ["C", 0.8333, 0.6667, 0.3917], ["C", 0.8333, 0.1667, 0.3917], ["Si", 1.0, 0.5, 0.3531], ["Si", 0.1667, 0.8333, 0.3531], ["Si", 0.0, 0.0, 0.3531], ["Si", 0.1667, 0.3333, 0.3531], ["Si", 0.3333, 0.6667, 0.3531], ["Si", 0.3333, 0.1667, 0.3531], ["Si", 0.5, 0.5, 0.3531], ["Si", 0.6667, 0.8333, 0.3531], ["Si", 0.5, 1.0, 0.3531], ["Si", 0.6667, 0.3333, 0.3531], ["Si", 0.8333, 0.6667, 0.3531], ["Si", 0.8333, 0.1667, 0.3531], ["C", 0.1667, 0.6667, 0.3402], ["C", 0.3333, 0.0, 0.3402], ["C", 0.1667, 0.1667, 0.3402], ["C", 0.3333, 0.5, 0.3402], ["C", 0.5, 0.8333, 0.3402], ["C", 0.5, 0.3333, 0.3402], ["C", 0.6667, 0.6667, 0.3402], ["C", 0.8333, 0.0, 0.3402], ["C", 0.6667, 0.1667, 0.3402], ["C", 0.8333, 0.5, 0.3402], ["C", 0.0, 0.8333, 0.3402], ["C", 0.0, 0.3333, 0.3402], ["H", 0.1667, 0.6667, 0.3184], ["H", 0.3333, 0.0, 0.3184], ["H", 0.1667, 0.1667, 0.3184], ["H", 0.3333, 0.5, 0.3184], ["H", 0.5, 0.8333, 0.3184], ["H", 0.5, 0.3333, 0.3184], ["H", 0.6667, 0.6667, 0.3184], ["H", 0.8333, 0.0, 0.3184], ["H", 0.6667, 0.1667, 0.3184], ["H", 0.8333, 0.5, 0.3184], ["H", 0.0, 0.8333, 0.3184], ["H", 0.0, 0.3333, 0.3184], ["Si", 0.0019, 0.5012, 0.0006], ["Si", 0.172, 0.835, 0.0002], ["Si", 0.0009, 0.9991, 0.0006], ["Si", 0.1671, 0.3343, 0.0002], ["Si", 0.3322, 0.6669, 0.9987], ["Si", 0.3348, 0.168, 0.9993], ["Si", 0.5045, 0.5013, 0.9994], ["Si", 0.6697, 0.834, 0.9995], ["Si", 0.5006, 0.0014, 0.9994], ["Si", 0.6677, 0.3359, 0.0001], ["Si", 0.8345, 0.6684, 0.0], ["Si", 0.8309, 0.1648, 0.9997], ["C", 0.1685, 0.6671, 0.0133], ["C", 0.336, 0.0024, 0.0129], ["C", 0.1669, 0.1673, 0.0123], ["C", 0.336, 0.5016, 0.0118], ["C", 0.5009, 0.8331, 0.0117], ["C", 0.5009, 0.3344, 0.0129], ["C", 0.6684, 0.6681, 0.013], ["C", 0.8345, 0.0002, 0.013], ["C", 0.6662, 0.168, 0.0125], ["C", 0.835, 0.5021, 0.0126], ["C", 0.0026, 0.8331, 0.0126], ["C", 0.9992, 0.3321, 0.0127], ["Si", 0.1673, 0.6669, 0.0513], ["Si", 0.3341, 0.0006, 0.0511], ["Si", 0.1667, 0.1668, 0.051], ["Si", 0.3341, 0.5006, 0.0508], ["Si", 0.4999, 0.833, 0.0507], ["Si", 0.5001, 0.3334, 0.0511], ["Si", 0.6668, 0.6669, 0.0512], ["Si", 0.8334, 0.0, 0.0513], ["Si", 0.6662, 0.1668, 0.0511], ["Si", 0.8336, 0.5005, 0.0512], ["Si", 0.0004, 0.833, 0.0512], ["Si", 0.9997, 0.3328, 0.0512], ["C", 0.1667, 0.5, 0.064], ["C", 0.3333, 0.8333, 0.064], ["C", 0.1667, 1.0, 0.064], ["C", 0.3333, 0.3333, 0.064], ["C", 0.5, 0.6667, 0.064], ["C", 0.5, 0.1667, 0.064], ["C", 0.6667, 0.5, 0.064], ["C", 0.8333, 0.8333, 0.064], ["C", 0.6667, 1.0, 0.064], ["C", 0.8333, 0.3333, 0.064], ["C", 0.0, 0.6667, 0.064], ["C", 0.0, 0.1667, 0.064], ["Si", 0.1667, 0.5, 0.1026], ["Si", 0.3333, 0.8333, 0.1026], ["Si", 0.1667, 1.0, 0.1026], ["Si", 0.3333, 0.3333, 0.1026], ["Si", 0.5, 0.6667, 0.1026], ["Si", 0.5, 0.1667, 0.1026], ["Si", 0.6667, 0.5, 0.1026], ["Si", 0.8333, 0.8333, 0.1026], ["Si", 0.6667, 1.0, 0.1026], ["Si", 0.8333, 0.3333, 0.1026], ["Si", 0.0, 0.6667, 0.1026], ["Si", 0.0, 0.1667, 0.1026], ["C", 0.1667, 0.6667, 0.1154], ["C", 0.3333, 0.0, 0.1154], ["C", 0.1667, 0.1667, 0.1154], ["C", 0.3333, 0.5, 0.1154], ["C", 0.5, 0.8333, 0.1154], ["C", 0.5, 0.3333, 0.1154], ["C", 0.6667, 0.6667, 0.1154], ["C", 0.8333, 0.0, 0.1154], ["C", 0.6667, 0.1667, 0.1154], ["C", 0.8333, 0.5, 0.1154], ["C", 0.0, 0.8333, 0.1154], ["C", 0.0, 0.3333, 0.1154], ["Si", 0.1667, 0.6667, 0.1539], ["Si", 0.3333, 0.0, 0.1539], ["Si", 0.1667, 0.1667, 0.1539], ["Si", 0.3333, 0.5, 0.1539], ["Si", 0.5, 0.8333, 0.1539], ["Si", 0.5, 0.3333, 0.1539], ["Si", 0.6667, 0.6667, 0.1539], ["Si", 0.8333, 0.0, 0.1539], ["Si", 0.6667, 0.1667, 0.1539], ["Si", 0.8333, 0.5, 0.1539], ["Si", 0.0, 0.8333, 0.1539], ["Si", 0.0, 0.3333, 0.1539], ["C", 1.0, 0.5, 0.1666], ["C", 0.1667, 0.8333, 0.1666], ["C", 0.0, 0.0, 0.1666], ["C", 0.1667, 0.3333, 0.1666], ["C", 0.3333, 0.6667, 0.1666], ["C", 0.3333, 0.1667, 0.1666], ["C", 0.5, 0.5, 0.1666], ["C", 0.6667, 0.8333, 0.1666], ["C", 0.5, 1.0, 0.1666], ["C", 0.6667, 0.3333, 0.1666], ["C", 0.8333, 0.6667, 0.1666], ["C", 0.8333, 0.1667, 0.1666], ["Si", 1.0, 0.5, 0.2052], ["Si", 0.1667, 0.8333, 0.2052], ["Si", 0.0, 0.0, 0.2052], ["Si", 0.1667, 0.3333, 0.2052], ["Si", 0.3333, 0.6667, 0.2052], ["Si", 0.3333, 0.1667, 0.2052], ["Si", 0.5, 0.5, 0.2052], ["Si", 0.6667, 0.8333, 0.2052], ["Si", 0.5, 1.0, 0.2052], ["Si", 0.6667, 0.3333, 0.2052], ["Si", 0.8333, 0.6667, 0.2052], ["Si", 0.8333, 0.1667, 0.2052], ["C", 0.1667, 0.6667, 0.218], ["C", 0.3333, 0.0, 0.218], ["C", 0.1667, 0.1667, 0.218], ["C", 0.3333, 0.5, 0.218], ["C", 0.5, 0.8333, 0.218], ["C", 0.5, 0.3333, 0.218], ["C", 0.6667, 0.6667, 0.218], ["C", 0.8333, 0.0, 0.218], ["C", 0.6667, 0.1667, 0.218], ["C", 0.8333, 0.5, 0.218], ["C", 0.0, 0.8333, 0.218], ["C", 0.0, 0.3333, 0.218], ["H", 0.1667, 0.6667, 0.2398], ["H", 0.3333, 0.0, 0.2398], ["H", 0.1667, 0.1667, 0.2398], ["H", 0.3333, 0.5, 0.2398], ["H", 0.5, 0.8333, 0.2398], ["H", 0.5, 0.3333, 0.2398], ["H", 0.6667, 0.6667, 0.2398], ["H", 0.8333, 0.0, 0.2398], ["H", 0.6667, 0.1667, 0.2398], ["H", 0.8333, 0.5, 0.2398], ["H", 0.0, 0.8333, 0.2398], ["H", 0.0, 0.3333, 0.2398], ["O", 0.3334, 0.1733, 0.967], ["O", 0.043, 0.7263, 0.7222], ["Nb", 0.113, 0.9886, 0.6151], ["O", 0.2594, 0.4886, 0.9102], ["O", 0.8353, 0.6344, 0.8707], ["O", 0.8047, 0.7612, 0.7896], ["O", 0.9972, 0.3544, 0.9203], ["O", 0.6516, 0.4714, 0.6884], ["O", 0.229, 0.7135, 0.6409], ["O", 0.6793, 0.6642, 0.9191], ["O", 0.5254, 0.5032, 0.9662], ["Nb", 0.0103, 0.88, 0.7934], ["O", 0.1029, 0.8116, 0.8148], ["O", 0.5078, 0.6354, 0.8036], ["Nb", 0.6749, 0.0321, 0.9374], ["O", 0.7979, 0.7434, 0.6955], ["O", 0.0256, 0.503, 0.5931], ["O", 0.3091, 0.1708, 0.5914], ["O", 0.5606, 0.74, 0.7487], ["Nb", 0.7185, 0.7102, 0.8805], ["O", 0.1674, 0.3502, 0.9666], ["O", 0.4159, 0.793, 0.8576], ["Nb", 0.6283, 0.6205, 0.6777], ["O", 0.8318, 0.527, 0.9203], ["O", 0.2386, 0.9155, 0.6893], ["O", 0.4923, 0.4878, 0.5903], ["Nb", 0.6906, 0.0754, 0.6187], ["O", 0.33, 0.1211, 0.7309], ["O", 0.4822, 0.3591, 0.6358], ["Nb", 0.6456, 0.4706, 0.9404], ["O", 0.2509, 0.6553, 0.699], ["Nb", 0.321, 0.8453, 0.9379], ["Nb", 0.1439, 0.4787, 0.9434], ["Nb", 0.9809, 0.6302, 0.8954], ["O", 0.2358, 0.4795, 0.8533], ["O", 0.6876, 0.8409, 0.9661], ["Nb", 0.0247, 0.0355, 0.8897], ["O", 0.5543, 0.903, 0.6988], ["Nb", 0.8488, 0.8437, 0.9427], ["Nb", 0.2239, 0.9142, 0.7295], ["O", 0.8302, 0.1702, 0.5916], ["Nb", 0.2656, 0.1331, 0.8296], ["O", 0.809, 0.1498, 0.967], ["O", 0.3135, 0.6617, 0.9651], ["Ga", 0.33, 0.1654, 0.9306], ["O", 0.9888, 0.9773, 0.9671], ["O", 0.9661, 0.6342, 0.6728], ["O", 0.7323, 0.9553, 0.6372], ["Nb", 0.6382, 0.4734, 0.6153], ["Nb", 0.3375, 0.2496, 0.7599], ["O", 0.0234, 0.434, 0.6504], ["O", 0.5535, 0.6351, 0.8595], ["Nb", 0.1052, 0.3956, 0.8852], ["O", 0.0139, 0.2005, 0.8761], ["O", 0.2779, 0.6909, 0.8157], ["O", 0.993, 0.4856, 0.8761], ["O", 0.0673, 0.0531, 0.8105], ["O", 0.1928, 0.8414, 0.9674], ["O", 0.176, 0.3482, 0.592], ["Nb", 0.8518, 0.4031, 0.6632], ["O", 0.6761, 0.8503, 0.5906], ["O", 0.4999, 0.4434, 0.7639], ["O", 0.138, 0.0336, 0.8627], ["O", 0.3467, 0.8515, 0.7401], ["O", 0.7563, 0.5988, 0.7443], ["O", 0.3227, 0.6592, 0.5917], ["Nb", 0.1652, 0.7265, 0.6756], ["O", 0.2904, 0.4696, 0.6355], ["O", 0.6712, 0.3546, 0.9668], ["O", 0.6819, 0.161, 0.9162], ["O", 0.1649, 0.8638, 0.5931], ["Ga", 0.7729, 0.8161, 0.6182], ["O", 0.1499, 0.6724, 0.9213], ["O", 0.4925, 0.8616, 0.9237], ["O", 0.7226, 0.2105, 0.6468], ["Nb", 0.4435, 0.7549, 0.7176], ["O", 0.6558, 0.3406, 0.591], ["Nb", 0.8446, 0.5976, 0.713], ["O", 0.3667, 0.0262, 0.8381], ["O", 0.4755, 0.6125, 0.6973], ["O", 0.789, 0.4863, 0.6372], ["O", 0.1641, 0.1446, 0.9153], ["O", 0.6475, 0.6511, 0.6388], ["O", 0.5006, 0.9951, 0.9658], ["O", 0.1916, 0.147, 0.6371], ["O", 0.9504, 0.8648, 0.6344], ["O", 0.9964, 0.0155, 0.5894], ["Nb", 0.3947, 0.6337, 0.8368], ["O", 0.499, 0.3332, 0.92], ["O", 0.1036, 0.9208, 0.7598], ["Nb", 0.2648, 0.8241, 0.8413], ["O", 0.3257, 0.9968, 0.92], ["O", 0.3386, 0.1577, 0.7923], ["Ga", 0.3074, 0.32, 0.6166], ["O", 0.9657, 0.8414, 0.9117], ["O", 0.5268, 0.0135, 0.5939], ["Nb", 0.6141, 0.6412, 0.7726], ["O", 0.8243, 0.6746, 0.9662], ["O", 0.8283, 0.8983, 0.8705], ["O", 0.8474, 0.4181, 0.7026], ["O", 0.1857, 0.2651, 0.7587], ["O", 0.7975, 0.6651, 0.5926], ["O", 0.3549, 0.3105, 0.8399], ["Nb", 0.187, 0.5402, 0.619], ["O", 0.141, 0.7727, 0.8701], ["O", 0.013, 0.5002, 0.9676], ["O", 0.8247, 0.9834, 0.9221]]}, "structure_after_r2scan": {"lattice_angstrom": [[9.228, 5.328, 0.0], [-9.228, 5.328, 0.0], [0.0, 0.0, 49.09]], "sites_fractional": [["Si", 0.0029, 0.5001, 0.5593], ["Si", 0.1671, 0.8381, 0.5595], ["Si", 0.9994, 0.0035, 0.5563], ["Si", 0.1666, 0.3343, 0.5585], ["Si", 0.3326, 0.6668, 0.5583], ["Si", 0.3318, 0.1688, 0.5582], ["Si", 0.4959, 0.4973, 0.5574], ["Si", 0.6682, 0.8345, 0.5586], ["Si", 0.5023, 0.0004, 0.5595], ["Si", 0.6642, 0.3327, 0.5566], ["Si", 0.8285, 0.6659, 0.5585], ["Si", 0.8348, 0.1686, 0.5573], ["C", 0.1666, 0.6701, 0.5464], ["C", 0.3357, 0.002, 0.5466], ["C", 0.1666, 0.1688, 0.5448], ["C", 0.332, 0.5007, 0.5452], ["C", 0.5003, 0.8336, 0.5464], ["C", 0.4981, 0.3327, 0.5445], ["C", 0.6638, 0.6664, 0.5455], ["C", 0.8323, 0.0012, 0.5449], ["C", 0.6666, 0.1665, 0.5455], ["C", 0.835, 0.5013, 0.5463], ["C", 0.9978, 0.8331, 0.5461], ["C", 0.0005, 0.3341, 0.5455], ["Si", 0.1665, 0.6675, 0.5075], ["Si", 0.3341, 0.0002, 0.5076], ["Si", 0.1668, 0.1675, 0.5067], ["Si", 0.333, 0.5, 0.5069], ["Si", 0.4998, 0.8332, 0.5074], ["Si", 0.4991, 0.3328, 0.5066], ["Si", 0.6659, 0.6666, 0.507], ["Si", 0.833, 0.0002, 0.5067], ["Si", 0.6663, 0.1662, 0.5069], ["Si", 0.8343, 0.5006, 0.5073], ["Si", 0.9995, 0.8326, 0.5072], ["Si", 0.0002, 0.3334, 0.5071], ["C", 0.1667, 0.5, 0.4942], ["C", 0.3333, 0.8333, 0.4942], ["C", 0.1667, 1.0, 0.4942], ["C", 0.3333, 0.3333, 0.4942], ["C", 0.5, 0.6667, 0.4942], ["C", 0.5, 0.1667, 0.4942], ["C", 0.6667, 0.5, 0.4942], ["C", 0.8333, 0.8333, 0.4942], ["C", 0.6667, 1.0, 0.4942], ["C", 0.8333, 0.3333, 0.4942], ["C", 0.0, 0.6667, 0.4942], ["C", 0.0, 0.1667, 0.4942], ["Si", 0.1667, 0.5, 0.4557], ["Si", 0.3333, 0.8333, 0.4557], ["Si", 0.1667, 1.0, 0.4557], ["Si", 0.3333, 0.3333, 0.4557], ["Si", 0.5, 0.6667, 0.4557], ["Si", 0.5, 0.1667, 0.4557], ["Si", 0.6667, 0.5, 0.4557], ["Si", 0.8333, 0.8333, 0.4557], ["Si", 0.6667, 1.0, 0.4557], ["Si", 0.8333, 0.3333, 0.4557], ["Si", 0.0, 0.6667, 0.4557], ["Si", 0.0, 0.1667, 0.4557], ["C", 0.1667, 0.6667, 0.4428], ["C", 0.3333, 0.0, 0.4428], ["C", 0.1667, 0.1667, 0.4428], ["C", 0.3333, 0.5, 0.4428], ["C", 0.5, 0.8333, 0.4428], ["C", 0.5, 0.3333, 0.4428], ["C", 0.6667, 0.6667, 0.4428], ["C", 0.8333, 0.0, 0.4428], ["C", 0.6667, 0.1667, 0.4428], ["C", 0.8333, 0.5, 0.4428], ["C", 0.0, 0.8333, 0.4428], ["C", 0.0, 0.3333, 0.4428], ["Si", 0.1667, 0.6667, 0.4044], ["Si", 0.3333, 0.0, 0.4044], ["Si", 0.1667, 0.1667, 0.4044], ["Si", 0.3333, 0.5, 0.4044], ["Si", 0.5, 0.8333, 0.4044], ["Si", 0.5, 0.3333, 0.4044], ["Si", 0.6667, 0.6667, 0.4044], ["Si", 0.8333, 0.0, 0.4044], ["Si", 0.6667, 0.1667, 0.4044], ["Si", 0.8333, 0.5, 0.4044], ["Si", 0.0, 0.8333, 0.4044], ["Si", 0.0, 0.3333, 0.4044], ["C", 1.0, 0.5, 0.3917], ["C", 0.1667, 0.8333, 0.3917], ["C", 0.0, 0.0, 0.3917], ["C", 0.1667, 0.3333, 0.3917], ["C", 0.3333, 0.6667, 0.3917], ["C", 0.3333, 0.1667, 0.3917], ["C", 0.5, 0.5, 0.3917], ["C", 0.6667, 0.8333, 0.3917], ["C", 0.5, 1.0, 0.3917], ["C", 0.6667, 0.3333, 0.3917], ["C", 0.8333, 0.6667, 0.3917], ["C", 0.8333, 0.1667, 0.3917], ["Si", 1.0, 0.5, 0.3531], ["Si", 0.1667, 0.8333, 0.3531], ["Si", 0.0, 0.0, 0.3531], ["Si", 0.1667, 0.3333, 0.3531], ["Si", 0.3333, 0.6667, 0.3531], ["Si", 0.3333, 0.1667, 0.3531], ["Si", 0.5, 0.5, 0.3531], ["Si", 0.6667, 0.8333, 0.3531], ["Si", 0.5, 1.0, 0.3531], ["Si", 0.6667, 0.3333, 0.3531], ["Si", 0.8333, 0.6667, 0.3531], ["Si", 0.8333, 0.1667, 0.3531], ["C", 0.1667, 0.6667, 0.3402], ["C", 0.3333, 0.0, 0.3402], ["C", 0.1667, 0.1667, 0.3402], ["C", 0.3333, 0.5, 0.3402], ["C", 0.5, 0.8333, 0.3402], ["C", 0.5, 0.3333, 0.3402], ["C", 0.6667, 0.6667, 0.3402], ["C", 0.8333, 0.0, 0.3402], ["C", 0.6667, 0.1667, 0.3402], ["C", 0.8333, 0.5, 0.3402], ["C", 0.0, 0.8333, 0.3402], ["C", 0.0, 0.3333, 0.3402], ["H", 0.1667, 0.6667, 0.3184], ["H", 0.3333, 0.0, 0.3184], ["H", 0.1667, 0.1667, 0.3184], ["H", 0.3333, 0.5, 0.3184], ["H", 0.5, 0.8333, 0.3184], ["H", 0.5, 0.3333, 0.3184], ["H", 0.6667, 0.6667, 0.3184], ["H", 0.8333, 0.0, 0.3184], ["H", 0.6667, 0.1667, 0.3184], ["H", 0.8333, 0.5, 0.3184], ["H", 0.0, 0.8333, 0.3184], ["H", 0.0, 0.3333, 0.3184], ["Si", 0.0006, 0.499, 0.0008], ["Si", 0.1709, 0.8333, 0.0004], ["Si", 0.9995, 0.9969, 0.0009], ["Si", 0.1658, 0.332, 0.0006], ["Si", 0.3305, 0.6645, 0.999], ["Si", 0.3332, 0.1658, 0.9994], ["Si", 0.5026, 0.4988, 1.0], ["Si", 0.6683, 0.8316, 0.9999], ["Si", 0.4992, 0.9991, 0.9996], ["Si", 0.6662, 0.3334, 0.0005], ["Si", 0.8329, 0.6657, 0.0005], ["Si", 0.8295, 0.1626, 0.9998], ["C", 0.1671, 0.6654, 0.0133], ["C", 0.335, 0.0009, 0.0129], ["C", 0.1657, 0.1652, 0.0123], ["C", 0.3347, 0.4996, 0.0119], ["C", 0.4997, 0.8312, 0.0116], ["C", 0.4994, 0.3321, 0.0129], ["C", 0.6669, 0.6658, 0.0131], ["C", 0.8335, 0.9985, 0.013], ["C", 0.6651, 0.166, 0.0125], ["C", 0.8339, 0.4998, 0.0126], ["C", 0.0015, 0.8312, 0.0126], ["C", 0.9978, 0.33, 0.0127], ["Si", 0.167, 0.6665, 0.0513], ["Si", 0.334, 0.0005, 0.0512], ["Si", 0.1663, 0.1663, 0.0511], ["Si", 0.3338, 0.5003, 0.0509], ["Si", 0.4996, 0.8326, 0.0508], ["Si", 0.4998, 0.3329, 0.0512], ["Si", 0.6665, 0.6665, 0.0513], ["Si", 0.8333, 0.9997, 0.0513], ["Si", 0.6659, 0.1665, 0.0511], ["Si", 0.8335, 0.5001, 0.0513], ["Si", 0.0002, 0.8326, 0.0513], ["Si", 0.9993, 0.3323, 0.0512], ["C", 0.1667, 0.5, 0.064], ["C", 0.3333, 0.8333, 0.064], ["C", 0.1667, 1.0, 0.064], ["C", 0.3333, 0.3333, 0.064], ["C", 0.5, 0.6667, 0.064], ["C", 0.5, 0.1667, 0.064], ["C", 0.6667, 0.5, 0.064], ["C", 0.8333, 0.8333, 0.064], ["C", 0.6667, 1.0, 0.064], ["C", 0.8333, 0.3333, 0.064], ["C", 0.0, 0.6667, 0.064], ["C", 0.0, 0.1667, 0.064], ["Si", 0.1667, 0.5, 0.1026], ["Si", 0.3333, 0.8333, 0.1026], ["Si", 0.1667, 1.0, 0.1026], ["Si", 0.3333, 0.3333, 0.1026], ["Si", 0.5, 0.6667, 0.1026], ["Si", 0.5, 0.1667, 0.1026], ["Si", 0.6667, 0.5, 0.1026], ["Si", 0.8333, 0.8333, 0.1026], ["Si", 0.6667, 1.0, 0.1026], ["Si", 0.8333, 0.3333, 0.1026], ["Si", 0.0, 0.6667, 0.1026], ["Si", 0.0, 0.1667, 0.1026], ["C", 0.1667, 0.6667, 0.1154], ["C", 0.3333, 0.0, 0.1154], ["C", 0.1667, 0.1667, 0.1154], ["C", 0.3333, 0.5, 0.1154], ["C", 0.5, 0.8333, 0.1154], ["C", 0.5, 0.3333, 0.1154], ["C", 0.6667, 0.6667, 0.1154], ["C", 0.8333, 0.0, 0.1154], ["C", 0.6667, 0.1667, 0.1154], ["C", 0.8333, 0.5, 0.1154], ["C", 0.0, 0.8333, 0.1154], ["C", 0.0, 0.3333, 0.1154], ["Si", 0.1667, 0.6667, 0.1539], ["Si", 0.3333, 0.0, 0.1539], ["Si", 0.1667, 0.1667, 0.1539], ["Si", 0.3333, 0.5, 0.1539], ["Si", 0.5, 0.8333, 0.1539], ["Si", 0.5, 0.3333, 0.1539], ["Si", 0.6667, 0.6667, 0.1539], ["Si", 0.8333, 0.0, 0.1539], ["Si", 0.6667, 0.1667, 0.1539], ["Si", 0.8333, 0.5, 0.1539], ["Si", 0.0, 0.8333, 0.1539], ["Si", 0.0, 0.3333, 0.1539], ["C", 1.0, 0.5, 0.1666], ["C", 0.1667, 0.8333, 0.1666], ["C", 0.0, 0.0, 0.1666], ["C", 0.1667, 0.3333, 0.1666], ["C", 0.3333, 0.6667, 0.1666], ["C", 0.3333, 0.1667, 0.1666], ["C", 0.5, 0.5, 0.1666], ["C", 0.6667, 0.8333, 0.1666], ["C", 0.5, 1.0, 0.1666], ["C", 0.6667, 0.3333, 0.1666], ["C", 0.8333, 0.6667, 0.1666], ["C", 0.8333, 0.1667, 0.1666], ["Si", 1.0, 0.5, 0.2052], ["Si", 0.1667, 0.8333, 0.2052], ["Si", 0.0, 0.0, 0.2052], ["Si", 0.1667, 0.3333, 0.2052], ["Si", 0.3333, 0.6667, 0.2052], ["Si", 0.3333, 0.1667, 0.2052], ["Si", 0.5, 0.5, 0.2052], ["Si", 0.6667, 0.8333, 0.2052], ["Si", 0.5, 1.0, 0.2052], ["Si", 0.6667, 0.3333, 0.2052], ["Si", 0.8333, 0.6667, 0.2052], ["Si", 0.8333, 0.1667, 0.2052], ["C", 0.1667, 0.6667, 0.218], ["C", 0.3333, 0.0, 0.218], ["C", 0.1667, 0.1667, 0.218], ["C", 0.3333, 0.5, 0.218], ["C", 0.5, 0.8333, 0.218], ["C", 0.5, 0.3333, 0.218], ["C", 0.6667, 0.6667, 0.218], ["C", 0.8333, 0.0, 0.218], ["C", 0.6667, 0.1667, 0.218], ["C", 0.8333, 0.5, 0.218], ["C", 0.0, 0.8333, 0.218], ["C", 0.0, 0.3333, 0.218], ["H", 0.1667, 0.6667, 0.2398], ["H", 0.3333, 0.0, 0.2398], ["H", 0.1667, 0.1667, 0.2398], ["H", 0.3333, 0.5, 0.2398], ["H", 0.5, 0.8333, 0.2398], ["H", 0.5, 0.3333, 0.2398], ["H", 0.6667, 0.6667, 0.2398], ["H", 0.8333, 0.0, 0.2398], ["H", 0.6667, 0.1667, 0.2398], ["H", 0.8333, 0.5, 0.2398], ["H", 0.0, 0.8333, 0.2398], ["H", 0.0, 0.3333, 0.2398], ["O", 0.3299, 0.1695, 0.967], ["O", 0.0277, 0.6688, 0.7211], ["Nb", 0.1215, 0.9882, 0.6151], ["O", 0.2522, 0.4811, 0.9105], ["O", 0.8357, 0.6251, 0.8713], ["O", 0.7878, 0.7007, 0.7889], ["O", 0.9912, 0.3466, 0.9215], ["O", 0.6502, 0.4032, 0.6854], ["O", 0.2184, 0.6911, 0.6402], ["O", 0.6744, 0.6545, 0.9194], ["O", 0.5215, 0.4988, 0.9666], ["Nb", 0.9926, 0.8176, 0.7933], ["O", 0.0859, 0.7568, 0.8163], ["O", 0.4907, 0.5828, 0.8029], ["Nb", 0.6729, 0.0265, 0.9378], ["O", 0.7566, 0.6668, 0.693], ["O", 0.0222, 0.4952, 0.5924], ["O", 0.316, 0.1709, 0.5914], ["O", 0.535, 0.6633, 0.7468], ["Nb", 0.7104, 0.6924, 0.8805], ["O", 0.1656, 0.3458, 0.9669], ["O", 0.4037, 0.755, 0.8574], ["Nb", 0.5924, 0.5319, 0.6724], ["O", 0.829, 0.5194, 0.9213], ["O", 0.2311, 0.8557, 0.6902], ["O", 0.4904, 0.4781, 0.5908], ["Nb", 0.6892, 0.0572, 0.6169], ["O", 0.3266, 0.0509, 0.7322], ["O", 0.4984, 0.3805, 0.6391], ["Nb", 0.6386, 0.4648, 0.9412], ["O", 0.2275, 0.5834, 0.6965], ["Nb", 0.3201, 0.8416, 0.9386], ["Nb", 0.1421, 0.474, 0.9441], ["Nb", 0.9778, 0.6206, 0.8969], ["O", 0.2246, 0.4458, 0.8541], ["O", 0.6854, 0.835, 0.9663], ["Nb", 0.013, 0.0206, 0.8903], ["O", 0.5291, 0.8223, 0.6964], ["Nb", 0.845, 0.8373, 0.9437], ["Nb", 0.2123, 0.8446, 0.7301], ["O", 0.8321, 0.1654, 0.5914], ["Nb", 0.2405, 0.0893, 0.8281], ["O", 0.8069, 0.1452, 0.967], ["O", 0.3112, 0.6571, 0.9652], ["Ga", 0.3251, 0.1588, 0.9308], ["O", 0.986, 0.9731, 0.9672], ["O", 0.9476, 0.5986, 0.6722], ["O", 0.7423, 0.9532, 0.6387], ["Nb", 0.6559, 0.4789, 0.6133], ["Nb", 0.328, 0.1859, 0.7586], ["O", 0.0175, 0.4171, 0.6498], ["O", 0.5488, 0.6102, 0.8587], ["Nb", 0.0944, 0.3793, 0.8864], ["O", 0.995, 0.1824, 0.8777], ["O", 0.2726, 0.6554, 0.8153], ["O", 0.9928, 0.4775, 0.8768], ["O", 0.0449, 0.9947, 0.8084], ["O", 0.1917, 0.8385, 0.9676], ["O", 0.175, 0.3446, 0.592], ["Nb", 0.8395, 0.3707, 0.6633], ["O", 0.6819, 0.8501, 0.5919], ["O", 0.4874, 0.38, 0.7654], ["O", 0.1183, 0.0116, 0.8621], ["O", 0.3273, 0.7705, 0.7392], ["O", 0.7375, 0.5432, 0.7433], ["O", 0.3223, 0.6537, 0.5917], ["Nb", 0.1453, 0.6688, 0.6753], ["O", 0.2912, 0.4618, 0.6351], ["O", 0.6674, 0.3499, 0.967], ["O", 0.6784, 0.1542, 0.9164], ["O", 0.1673, 0.8622, 0.5927], ["Ga", 0.7787, 0.8185, 0.6213], ["O", 0.1479, 0.6685, 0.922], ["O", 0.49, 0.8546, 0.9243], ["O", 0.7096, 0.187, 0.6449], ["Nb", 0.4188, 0.6735, 0.7149], ["O", 0.6556, 0.3369, 0.5898], ["Nb", 0.8242, 0.549, 0.7114], ["O", 0.3499, 0.9915, 0.8385], ["O", 0.4504, 0.5282, 0.6946], ["O", 0.7828, 0.4635, 0.6361], ["O", 0.1596, 0.1344, 0.9145], ["O", 0.6617, 0.6459, 0.6387], ["O", 0.4981, 0.9909, 0.9659], ["O", 0.2049, 0.1484, 0.637], ["O", 0.9599, 0.8635, 0.6344], ["O", 0.0012, 0.0125, 0.5898], ["Nb", 0.3813, 0.5929, 0.8357], ["O", 0.4945, 0.3276, 0.9204], ["O", 0.0916, 0.8522, 0.7606], ["Nb", 0.2577, 0.7917, 0.8421], ["O", 0.3258, 0.9931, 0.9205], ["O", 0.3141, 0.0926, 0.7913], ["Ga", 0.3194, 0.3213, 0.6165], ["O", 0.961, 0.8309, 0.9126], ["O", 0.5247, 0.0039, 0.5932], ["Nb", 0.5957, 0.5789, 0.7723], ["O", 0.8216, 0.6695, 0.9665], ["O", 0.8139, 0.8814, 0.8715], ["O", 0.8517, 0.3771, 0.7017], ["O", 0.1751, 0.1979, 0.7548], ["O", 0.8007, 0.6559, 0.5922], ["O", 0.3259, 0.2724, 0.8338], ["Nb", 0.1824, 0.5246, 0.6172], ["O", 0.141, 0.761, 0.8713], ["O", 0.0108, 0.4966, 0.9677], ["O", 0.8216, 0.9758, 0.9222]]}, "definitions": "The barrier for holes is the channel's valence edge less the insulator's, and that for electrons is the insulator's conduction edge less the channel's. By our own rule, the glass's valence edge passes over one filled level for every 20 anions, which in oxides usually puts it 0.2 to 0.7 eV under the highest, and with nitrogen can put it further. Its conduction edge passes over up to as many empty levels that are spread over fewer than ten atoms.", "notes_on_the_results": {"known_limit": "Against 12 measured cases on GaN and SiC, ten of this method's conduction edges were within about 0.8 eV, as often high as low. MgO's was about 3 eV too low, and that of an oxide of Al and Ti 1.5 eV too high. So a change in the barrier for electrons between insulators was no better than predicting none. "}, "run_times": ["r²SCAN and HSE06 on the channel's crystal (8 atoms): 8 s on 16 vCPUs (Intel Xeon).", "melt, quench and vibrations of the glass with PET-MAD, 6 runs (102 atoms): 2,081 to 2,597 s each on 4 vCPUs (AMD EPYC).", "r²SCAN relaxation of the glass in the DFT code, 6 runs (102 atoms): 242 to 1,016 s each on 16 vCPUs (AMD EPYC, Intel Xeon).", "levels of the glass in the DFT code, once with HSE06 and twice with dielectric-dependent PBE0, 6 runs (102 atoms): 358 to 429 s each on 16 vCPUs (AMD EPYC).", "melt and quench of the insulator on the channel with PET-MAD, 10 runs (275 atoms): 618 to 1,947 s each on 16 vCPUs (AMD EPYC, Intel Xeon).", "r²SCAN relaxation of the stack in the DFT code, 10 runs (371 atoms): 246 to 676 s each on 16 vCPUs (AMD EPYC, Intel Xeon)."]}